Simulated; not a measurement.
{"formula": "CsCdGaBr4", "space_group": "P2_1/m", "property": "effective masses", "method": {"name": "r²SCAN+rVV10 without spin–orbit coupling or phonons, as the bare bands' conductivity masses, averaged over each edge's carriers at 300 K", "program": "The DFT code and BoltzTraP2 26.3.1", "known_error": "In our tests against HSE06 with spin–orbit coupling, r²SCAN's mean masses were 8% off for the electrons of 12 semiconductors and 13% off for the holes of nine, which were mostly too light."}, "notes": ["A carrier's mass is the harmonic mean over directions.", "The distance to the next band is the least at one k-point, among the states within 0.1 eV of the edge.", "Coordinates of k are in the reciprocal axes of the conventional cell.", "The remaining notes are on the crystal's structure and ground state.", "The gap of a halide in r²SCAN+rVV10 is typically 25 to 35% too narrow, by our tests."], "caution": "The crystal's structure or ground state is in some doubt; see the notes after the results.", "structure": {"cell": {"a": 6.294, "b": 7.672, "c": 10.926, "beta": 113.83}, "sites": [["Cs", "2e", 0.302, 0.25, 0.0793], ["Cd", "2e", 0.7948, 0.25, 0.6891], ["Ga", "2e", 0.1012, 0.25, 0.461], ["Br", "2e", 0.5445, 0.25, 0.435], ["Br", "2e", 0.6578, 0.25, 0.8816], ["Br", "4f", -0.0772, 0.0199, 0.2448]], "relaxed_in": "r²SCAN+rVV10", "starting_structure": "a calculated one from the Alexandria database"}, "values": {"electron_mass_mₑ": 1.0, "electron_masses_by_direction_mₑ": {"along b": 0.63, "at 2° from a": 1.1, "at 2° from the normal to the ab plane": 2.1}, "electron_density_of_states_mass_mₑ": 1.9, "effective_density_of_conduction_states_at_300_K_per_cm3": 6.5e+19, "conduction_bottom_at": "near k = (0.02, 0, −0.14)", "distance_to_the_next_conduction_band_eV": 0.04, "hole_mass_mₑ": 1.4, "hole_masses_by_direction_mₑ": {"along a": 0.5, "along b": 7.2, "normal to the ab plane": 15}, "hole_density_of_states_mass_mₑ": 3.1, "effective_density_of_valence_states_at_300_K_per_cm3": 1.4e+20, "valence_top_at": "zone-boundary point k = (0.5, 0, 0)", "distance_to_the_next_valence_band_eV": 0.0}, "ground_state": {"method": "r²SCAN+rVV10", "program": "dft", "energy_above_hull_meV_per_atom": 100, "magnetic_order": "none"}, "notes_on_the_results": {"notes": ["The remaining notes are on the crystal's structure and ground state.", "The crystal's relaxation moved far from the starting structure."]}, "run_times": {"this_property": ["r²SCAN+rVV10 single point with band energies, 5 runs (14 atoms, 24 k-points): from 13 s (bands at 38 k-points) to 58 s (bands at 320 k-points) on 16 vCPUs (Intel Xeon), summing to 2.9 min.", "r²SCAN+rVV10 single point with band energies, 2 runs (14 atoms, 24 k-points): 18 s (bands at 1 k-point) and 27 s (bands at 10 k-points) on 4 vCPUs (Intel Xeon).", "BoltzTraP2, band interpolation and Boltzmann transport (14 atoms, 5 bands, 517 irreducible k-points): 9 s on 4 vCPUs (AMD EPYC).", "Together these used 50 vCPU-minutes."]}}